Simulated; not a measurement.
{"formula": "Ba6Sr7Ca16", "space_group": "Fm-3m", "property": "orbital make-up of the electronic states", "method": {"name": "r²SCAN, with Löwdin's projections of the states", "program": "our DFT code", "known_error": "In our tests on 61 crystals, our DFT code and VASP agreed within 0.05 eV on a centre and 1 point on a share nine times in ten, but another choice of orbitals often changes a share by 10 to 60% of itself, and typically moves a centre by 0.1 eV, or by 0.3 for an early metal's d and 0.7 for a metal's p."}, "notes": ["Our DFT code projects the states on free atoms' orbitals, made orthogonal by Löwdin's method, and our own script averages over energy, so counts and shares are approximate."], "caution": "Some of these results are doubtful; see the notes after them.", "values": {"filled_shells": null, "shares_at_the_fermi_level_percent": null}, "structure": {"cell": {"a": 18.443}, "sites": [["Ba", "24e", 0.2975, 0, 0], ["Sr", "4a", 0, 0, 0], ["Sr", "24d", 0, 0.25, 0.25], ["Ca", "32f", 0.1207, 0.1207, 0.1207], ["Ca", "32f", 0.3256, 0.3256, 0.3256]], "relaxed_in": "r²SCAN", "starting_structure": "a calculated one from the Alexandria database"}, "ground_state": {"method": "r²SCAN", "program": "our DFT code", "energy_above_hull_meV_per_atom": 65, "magnetic_order": "ferromagnetic"}, "notes_on_the_results": {"notes": ["A run for this analysis departs from the ground state's: a moment differs by 0.63 μB. So one of the two isn't converged, or they are in different states. For that reason its figures, which follow, don't count as the crystal's values. Filled states per atom, of the shells that this analysis covers, with their centre, and in brackets their mean energies around the 10% and the 90% mark: Ba 5p, 6.0 electrons at −14.98 eV (−15.03 to −14.95). Energies are from the Fermi level, and states are counted down to −17 eV. A shell may have gaps between its marks, and a little weight in a distant band can pull either one far out.", "A run for this analysis departs from the ground state's: a moment differs by 0.63 μB. So one of the two isn't converged, or they are in different states. For that reason its figures, which follow, don't count as the crystal's values. States at the Fermi level, per eV and per atom of each element: Ba 5d 1.025, Sr 4d 0.920 and Ca 3d 0.457. So the states there are 22% Ba 5d, 23% Sr 4d, 27% Ca 3d and 28% in other orbitals. The d shells of Ba, Sr and Ca are wide enough to take in part of their neighbours' states, so their shares can be too high. All the states, of both spins, per eV and atom: 0.951 at the Fermi level. Below it they average 0.865 over 0.3 eV and 0.817 over 1.5 eV, and above it 2.187 and 2.036. Within 1.5 eV of the Fermi level, and averaged over about 0.1 eV, that density is highest (2.34) at +1.10 eV. It is lowest (0.54) at the lower end of that range.", "The remaining notes are on the crystal's structure and ground state.", "DFT often gives a metal weak moments that the real one lacks, so this one's may not be real."]}, "run_times": {"this_property": ["Our DFT code, r²SCAN single point with density of states, 8 runs (29 atoms, 7×7×7 k-mesh for the density of states, spin-polarised): from 6.7 min (4×4×4 k-mesh) to 16 min (5×5×5 k-mesh) on 16 vCPUs (Intel Xeon), summing to 92 min.", "Of these, the runs added for the analysis of the shells (methods run: r²SCAN) used 12 vCPU-hours.", "Of these, the runs added for the analysis of the Fermi level (methods run: r²SCAN) used 13 vCPU-hours.", "A calculation may also rest on runs that weren't added for it."]}}